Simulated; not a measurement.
{"formula": "Bi3SbTe6", "space_group": "P2_1/m", "property": "point defect", "of": {"defect": "Te vacancy", "site": ["Te", "2e", 0.7548, 0.25, 0.2152]}, "method": {"name": "HSE06 supercell at one k-point, with the atoms held where r²SCAN+rVV10 left them after a search in PBEsol, and corrected for its size", "program": "VASP 6.6.1, with our DFT code for the band gap and the permittivities, and pydefect 0.10.1 for the correction", "known_error": "Seven anion vacancies' levels were 0.5 eV from measured ones on average."}, "notes": ["Only the nearest neighbours are listed, so longer bonds may be left out.", "The remaining notes are on the crystal's structure and ground state.", "The ground state's band edges weren't searched for again with spin–orbit coupling, so its gap with that may be too wide. The ground state's two gaps alone don't show whether spin–orbit coupling has inverted the bands.", "Without spin–orbit coupling, the gap in r²SCAN+rVV10 of a compound of Pb, Bi or Po can be far wider than the real one, as it is in PbTe and Bi₂Te₃.", "With spin–orbit coupling a gap in r²SCAN+rVV10 is usually too narrow, unless the bands are inverted, so it needn't be nearer the real one than the gap without."], "caution": "Some of these results are doubtful; see the notes after them.", "structure": {"cell": {"a": 13.019, "b": 4.34, "c": 13.323, "beta": 109.01}, "sites": [["Bi", "2e", 0.0502, 0.25, 0.3321], ["Bi", "2e", 0.424, 0.25, 0.8574], ["Bi", "2e", 0.6513, 0.25, 0.5651], ["Sb", "2e", 0.816, 0.25, 0.0295], ["Te", "2e", 0.0264, 0.25, 0.8834], ["Te", "2e", 0.2411, 0.25, 0.2613], ["Te", "2e", 0.388, 0.25, 0.0692], ["Te", "2e", 0.4337, 0.25, 0.6124], ["Te", "2e", 0.7548, 0.25, 0.2152], ["Te", "2e", 0.8688, 0.25, 0.5078]], "relaxed_in": "r²SCAN+rVV10", "starting_structure": "a calculated one from the Alexandria database"}, "values": {"host_band_gap_eV": 0.95, "stable_charges": [2, 0], "further_charges_may_be_stable": true, "transition_levels": [{"charges": "+2/0", "above_valence_band_eV": 0.72, "below_conduction_band_eV": 0.23}]}, "ground_state": {"method": "r²SCAN+rVV10", "program": "our DFT code", "energy_above_hull_meV_per_atom": 43, "magnetic_order": "none"}, "notes_on_the_results": {"notes": ["Charges from +4 to 0 were calculated, in a supercell of 60 atoms whose images lie 13.0 Å apart. There, at one mean-value k-point, away from Γ, VASP relaxed 16 defect structures with PBEsol, and then, with r²SCAN+rVV10, the best at each charge that the defect held. A relaxation stops, often at its first step in the second functional, once it is predicted to gain under 4 meV more in the first or 8 meV in the second, and that gain is counted. One that runs out of steps may have up to 50 meV left. The size correction (after Kumagai and Oba) uses a static permittivity taken as 33 to 87 by axis. In our DFT code's perturbation theory with r²SCAN a polar vibration is too near zero in frequency to fix the permittivity, and that vibration is taken as real and very soft. Of three sites it is on the one that is lowest at a charge of +2, by 0.29 and 0.47 eV in PBEsol. Its other charges were started only there, and on another site its levels may differ. Of the six sites that Te has, only three were calculated.", "VASP then ran HSE06 on three of the defect's structures and on the perfect cell, with the atoms held. Those are the states that were stable in r²SCAN or might become so, and the hybrid hasn't tested any other charge. The valence-band top is the perfect cell's highest level, moved by r²SCAN's step from its k-point to the true top, and the gap of 0.9 eV is HSE06's by our DFT code. These values leave out spin–orbit coupling, which narrows the ground state's gap by 0.35 eV.", "As the Fermi level rises through the gap, the defect's charge goes from +2 to 0. (+2/0) lies 0.72 eV above the valence-band top and 0.23 eV below the conduction-band bottom. It takes more than one electron at once (negative U), and there the charge +1 lies 0.22 eV higher by a hydrogen-like estimate. No negative state was found to be stable in the gap.", "Counting from the valence-band top, the study from r²SCAN+rVV10's energies, in the same gap, has (+2/0) at 0.64 eV.", "At a charge of +2, one Sb atom nearby moves 1.2 Å away from the site, and then has 4 Te at 2.89 to 3.45 Å. At a charge of 0, its nearest Sb (at first 2.84 Å away) moves about 0.7 Å inwards, and its 2 nearest Bi (at first 3.10 Å away) move by up to 0.1 Å outwards and 0.3 Å inwards.", "No run was made at a negative charge, since the search stops where PBEsol shows no level of the defect's own for more electrons, so such a state isn't ruled out."]}, "run_times": {"this_property": ["Our DFT code, r²SCAN single point, 2 runs (20 atoms): 22 s (18 k-points) and 38 s (56 k-points) on 4 vCPUs (Intel Xeon).", "Our DFT code, r²SCAN single point with band energies, 4 runs (20 atoms, 36 k-points): from 36 s (bands at 37 k-points) to 51 s (bands at 72 k-points) on 4 vCPUs, summing to 2.9 min.", "Our DFT code, r²SCAN single point with band energies (20 atoms, 36 k-points, bands at 42 k-points): 3 s on one H100 GPU.", "Our DFT code, HSE06 single point with band energies (20 atoms, 18 k-points, bands at 5 k-points): 8.6 min on 32 vCPUs (Intel Xeon).", "Our DFT code, r²SCAN DFPT Γ-point phonons, permittivity and Born charges with their ground state (20 atoms, 36 k-points, 144-point k-mesh for the density and further k-points of its own for the field's response): 4.7 min on 16 vCPUs (AMD EPYC).", "Our DFT code, r²SCAN DFPT Γ-point phonons with their ground state (20 atoms, 140 k-points): 15 min on 16 vCPUs (AMD EPYC).", "pydefect, finite-size charge corrections, 17 runs: 2 to 3 s each on 4 vCPUs, summing to 38 s.", "Its runs, timed or not, include those on the perfect crystal, and the semilocal search for the defect's structures."]}}